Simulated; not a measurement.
{"property": "charge levels of a point defect", "host": "diamond", "formula": "C", "space_group": "Fd-3m", "defect": "Mg on a site of C", "symbol": "Mg_C", "method": "The defects' values and the gaps are calculated by DFT, and not measured. The main ones are the hybrid HSE06's, with r²SCAN's beside them where those were obtained. The program is the DFT code, a plane-wave PAW code, at 420 eV, with one mean-value k-point in each supercell. In every functional the cell is held at r²SCAN's lattice, and the host's sites and the distances between them are r²SCAN's. At each charge r²SCAN relaxed many starts in the small cell (sites, bonds made or broken, spins and random moves), and the best of those in the main cell. HSE06 then relaxed the best few at the charges that might be stable, with further starts where a carrier might settle on one atom. In the main cell the lowest states' energies add r²SCAN's change from that k-point to a 2×2×2 mesh. Charged cells have Kumagai and Oba's correction (Phys. Rev. B 89, 195205), by our own code, with the static permittivity. Band edges are the perfect crystal's in the same functional, a hybrid's from a coarse mesh plus r²SCAN's change to a fine one, and they aren't shifted to the measured gap. As a check of the size, r²SCAN's lowest structures were relaxed again in the large cell. There is no spin–orbit coupling, dispersion term or vibrational energy. Each run's spin is collinear and fixed. Open shells with no net spin were tried only on dangling bonds in a covalent crystal, or where some moments had turned over by themselves. Holes on separate anions were mostly tried only with parallel spins, so their net spin is undecided.", "known_error": "Against 60 measured levels of pairs, most of them in Si and none a deep one in an oxide, this method's HSE06 missed by 0.09 eV on average and by at most 0.42, so close levels or spins may be in the wrong order, and 14 of the 60 came out metastable or at or beyond a band's edge. Against 18 measured binding energies HSE06 missed by 0.21 eV on average and by at most 0.74, nearly always binding too strongly. Other functionals' values weren't checked against measurements. Levels in wide-gap oxides and nitrides are probably less sure, since they move with the share of exact exchange. The large cell moved about 95% of r²SCAN's levels and bindings by 0.09 eV or less, though it tends to move a layered host's further. Searching 61 defects again, with three times the random moves, found a lower state in HSE06 for 5 of them, by 0.2 to 0.5 eV, and at 7 of 183 stable charges.", "definitions": "Each charge has the lowest sites, shape and spin that were found for it, so a level may join states on unlike sites. Levels are thermodynamic. Stable charges, structures and unlabelled values are HSE06's. A level at or just beyond an edge is of a localised state, and may lie inside the real gap, above all where HSE06's is too narrow. Another functional's values are for the same charges, from its own valence band, and may lie outside its own gap. They're left out where no such state was obtained in it, or its lowest isn't counted. A state isn't counted if a carrier has over 30% of its weight spread on the far half of the atoms, so shallow, hydrogen-like levels are missing, and such a donor or acceptor shows as charged across the gap. Nor is one in which the host breaks down at an extreme charge, by joining its anions with more holes than the parts bring or by further atoms leaving their sites, though most that have a milder charge's shape do count, as do most pairs with v_O at +2. Such states weren't searched in full. A state's energy is its cell's less the perfect cell's, with its electrons exchanged at the valence band's top and no reservoir for its atoms. Its nearest atoms are in Å from its middle. An atom's moment is the spin in its share of the cell, which can be a neighbour's dangling bond's. A small v is a vacancy.", "notes_with_values_in_HSE06_unless_they_name_another_method": [], "band_gap_eV": {"HSE06": 5.3, "r2SCAN": 4.36}, "stable_charges_in_HSE06": [1, 0, -1, -2], "charge_transition_levels": [{"transition": "(+1/0)", "above_valence_band_eV": {"HSE06": 1.32, "r2SCAN": 0.88, "r2SCAN_in_the_large_cell": 0.88}, "below_conduction_band_in_HSE06_eV": 3.99}, {"transition": "(0/-1)", "above_valence_band_eV": {"HSE06": 2.1, "r2SCAN": 1.68, "r2SCAN_in_the_large_cell": 1.69}, "below_conduction_band_in_HSE06_eV": 3.2}, {"transition": "(-1/-2)", "above_valence_band_eV": {"HSE06": 2.92, "r2SCAN": 2.5, "r2SCAN_in_the_large_cell": 2.5}, "below_conduction_band_in_HSE06_eV": 2.38}], "states": [{"method": "HSE06, with r²SCAN's change to the finer mesh in its energy", "charge": 3, "stable_for_fermi_levels_eV": null, "net_spin_μB": 1, "structure": "One Mg lies on a 4-fold site of C, with 12 C at 1.86 to 2.54 Å. Its largest moments, in μB, are 0.51 on C.", "energy_eV": {"HSE06": -1661.061}, "of_which_Kumagai_Oba_correction_eV": 2.533}, {"method": "HSE06, with r²SCAN's change to the finer mesh in its energy", "charge": 2, "stable_for_fermi_levels_eV": null, "net_spin_μB": 2, "structure": "One Mg lies on a 4-fold site of C, with 12 C at 1.87 to 2.58 Å. Its largest moments, in μB, are 0.50 on C, 0.46 on C, 0.46 on C, -0.26 on C and 0.15 on Mg.", "energy_eV": {"HSE06": -1662.238}, "of_which_Kumagai_Oba_correction_eV": 1.234}, {"method": "HSE06, with r²SCAN's change to the finer mesh in its energy", "charge": 1, "stable_for_fermi_levels_eV": [0.0, 1.32], "net_spin_μB": 3, "structure": "One Mg lies on a 4-fold site of C, with 12 C at 1.87 to 2.56 Å. Its largest moments, in μB, are 0.47 on C, 0.45 on C, 0.45 on C, 0.44 on C and 0.21 on Mg.", "energy_eV": {"HSE06": -1662.733}, "of_which_Kumagai_Oba_correction_eV": 0.348, "nearest_atoms": ["Mg 0.00 0.00 0.00", "C -1.08 1.08 -1.07", "C 1.07 1.08 1.08", "C 1.08 -1.08 -1.08", "C -1.08 -1.07 1.08"], "next_state_found": {"method": "HSE06, with r²SCAN's change to the finer mesh in its energy", "higher_by_eV": {"HSE06": 0.21}, "net_spin_μB": 1, "structure": "One Mg lies on a 4-fold site of C, with 12 C at 1.85 to 2.56 Å. Its largest moments, in μB, are -0.54 on C, 0.41 on C, 0.38 on C and 0.38 on C. With opposed moments it may be a broken-symmetry stand-in, in which case the true spin state and the gaps to other spins may differ."}}, {"method": "HSE06, with r²SCAN's change to the finer mesh in its energy", "charge": 0, "stable_for_fermi_levels_eV": [1.32, 2.1], "net_spin_μB": 2, "structure": "One Mg lies on a 4-fold site of C, with 12 C at 1.82 to 2.56 Å. Its largest moments, in μB, are 0.41 on C, 0.41 on C, 0.41 on C and 0.14 on Mg.", "energy_eV": {"HSE06": -1661.414}, "of_which_Kumagai_Oba_correction_eV": 0, "nearest_atoms": ["Mg 0.00 0.00 0.00", "C -1.05 1.05 1.05", "C -1.07 -1.08 -1.08", "C 1.08 -1.08 1.07", "C 1.08 1.07 -1.08"]}, {"method": "HSE06, with r²SCAN's change to the finer mesh in its energy", "charge": -1, "stable_for_fermi_levels_eV": [2.1, 2.92], "net_spin_μB": 1, "structure": "One Mg lies on a 4-fold site of C, with 12 C at 1.83 to 2.57 Å. Its largest moments, in μB, are 0.51 on C.", "energy_eV": {"HSE06": -1659.315}, "of_which_Kumagai_Oba_correction_eV": 0.251, "nearest_atoms": ["Mg 0.00 0.00 0.00", "C 1.06 -1.05 -1.06", "C -1.05 -1.05 1.07", "C -1.05 1.07 -1.05", "C 1.08 1.08 1.08"]}, {"method": "HSE06, with r²SCAN's change to the finer mesh in its energy", "charge": -2, "stable_for_fermi_levels_eV": [2.92, 5.3], "net_spin_μB": 0, "structure": "One Mg lies on a 4-fold site of C, with 12 C at 1.83 to 2.56 Å.", "energy_eV": {"HSE06": -1656.395}, "of_which_Kumagai_Oba_correction_eV": 1.103, "nearest_atoms": ["Mg 0.00 0.00 0.00", "C -1.06 -1.06 -1.06", "C 1.06 -1.06 1.06", "C 1.06 1.06 -1.06", "C -1.06 1.06 1.06"]}], "search": {"charges_tried": [-4, -3, -2, -1, 0, 1, 2, 3, 4], "r2SCAN_relaxations_in_the_small_cell": 490, "r2SCAN_relaxations_in_the_main_cell": 18, "HSE06_relaxations": 7}, "host_crystal": {"lattice": "relaxed in r²SCAN", "primitive_cell_Å": ["0.0000 1.7800 -1.7800", "-1.7800 -1.7800 0.0000", "0.0000 1.7800 1.7800"], "atoms_Å": ["C -1.3350 0.4450 -1.3350", "C -0.4450 1.3350 1.3350"], "static_permittivity_in_r2SCAN_xx_yy_zz": [5.8, 5.8, 5.8], "supercells": {"small": {"atoms": 96, "nearest_image_Å": 8.7}, "main": {"atoms": 216, "nearest_image_Å": 10.7, "matrix": [[-3, 0, 3], [-3, 0, -3], [-3, -6, -3]], "k_point": [0.23, -0.23, -0.25]}, "large": {"atoms": 512, "nearest_image_Å": 14.2}}}, "run_times": ["search of many r²SCAN relaxations, four at a time, in the small cell, 9 runs (96 atoms): 275 to 909 s each on 16 vCPUs (AMD EPYC).", "r²SCAN relaxation, in the main cell, 19 runs: 29 to 208 s each on 8 vCPUs (AMD EPYC).", "HSE06 band edges, in the primitive cell (2 atoms): 8 s on 32 vCPUs (AMD EPYC).", "r²SCAN band edges, in the primitive cell, 2 runs (2 atoms): 6 to 27 s each on 32 vCPUs (AMD EPYC).", "HSE06 relaxation, in the main cell, 8 runs: 4 to 12 s each on one H100.", "r²SCAN single point, in the main cell on 2×2×2 k-points, 16 runs: 36 to 309 s each on 16 vCPUs (AMD EPYC).", "r²SCAN single point, in the main cell, 7 runs: 26 to 64 s each on 8 vCPUs (AMD EPYC).", "r²SCAN relaxation, in the large cell: 44 s on 32 vCPUs (AMD EPYC).", "r²SCAN relaxation, in the large cell, 5 runs: 6 to 11 s each on one H100."]}